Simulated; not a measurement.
{"formula": "ScPd2Al", "space_group": "Fm-3m", "property": "relaxed structure and formation energy", "method": {"name": "r²SCAN", "program": "dft", "known_error": "On alloys and other crystals with few anions or none in our tests, it missed measured formation enthalpies by 0.05 eV per atom and volumes by 1.5% on average."}, "notes": ["A learned potential took the relaxation's first steps, and DFT finished it. No distortion of lower symmetry was looked for, except any that an order of spins or orbitals brings, so the crystal may be unstable against one.", "The hull is built from a list of measured and predicted phases of these elements, in the same method. Most of those were relaxed by a learned potential and then loosely by DFT, which in a few left the potential's cell as it was.", "In our tests the cohesive energies of 22 transition metals missed by 0.4 eV per atom on average, and a compound carries its elements' errors in proportion.", "The states at the Fermi level are averaged over about 0.1 eV.", "The formation energy is relative to hcp Sc (ferromagnetic in r²SCAN, unlike the real metal; the moments lower it by about 40 meV per atom), fcc Pd (ferromagnetic in r²SCAN, unlike the real metal; the moments lower it by about 10 meV per atom) and fcc Al."], "caution": "Some of these results are doubtful; see the notes after them.", "values": {"formation_energy_eV_per_atom": -0.965, "energy_above_hull_meV_per_atom": 0, "cohesive_energy_eV_per_atom": 4.92, "band_gap_eV": 0.0, "states_at_fermi_level_per_eV_per_atom": 0.46, "unenhanced_sommerfeld_coefficient_mJ_per_K2_per_mol_of_atoms": 1.09, "density_g_per_cm3": 7.41, "volume_Å3_per_atom": 15.95, "magnetic_order": "none", "dimensions_of_bonding": 3, "is_polar": false, "nearest_neighbours_Å": {"Pd–Al": 2.75, "Sc–Pd": 2.75}, "neighbours": {"Sc": "8 Pd at 2.75 Å and 6 Al at 3.17 Å", "Pd": "4 Sc at 2.75 Å, 4 Al at 2.75 Å and 6 Pd at 3.17 Å", "Al": "8 Pd at 2.75 Å and 6 Sc at 3.17 Å"}, "lowest_mixture_of_other_formulas": [{"formula": "Sc2Pd3Al", "space_group": "P-3m1", "share_of_atoms": 0.75, "formation_energy_eV_per_atom": -0.931, "structure_is_from": "Alexandria"}, {"formula": "PdAl", "space_group": "P2_13", "share_of_atoms": 0.25, "formation_energy_eV_per_atom": -0.926, "structure_is_from": "the Materials Project"}], "energy_above_that_mixture_meV_per_atom": -34}, "structure": {"cell": {"a": 6.342}, "sites": [["Sc", "4a", 0, 0, 0], ["Pd", "8c", 0.25, 0.25, 0.25], ["Al", "4b", 0.5, 0.5, 0.5]], "relaxed_in": "r²SCAN", "before_relaxation": {"source": "a calculated one from the Materials Project", "space_group": "Fm-3m", "cell": {"a": 6.35}, "sites": [["Sc", "4a", 0, 0, 0], ["Pd", "8c", 0.25, 0.25, 0.25], ["Al", "4b", 0.5, 0.5, 0.5]]}}, "notes_on_the_results": {"notes": ["Learned potentials relaxed some other structures of this formula and put them higher, and DFT didn't calculate them, so one may still be lower. The nearest is in space group P6_3/mmc, and is estimated to lie about 35 meV per atom higher.", "The relaxed crystal is itself among the listed phases, one from the Materials Project, and the Materials Project or the COD lists a sample in its space group.", "No lower state came from starting with parallel or opposed spins."]}, "run_times": {"relaxation_and_ground_state": ["r²SCAN single point, 7 runs: from 1 s (4 atoms, 8×8×8 k-mesh, light settings) to 19 s (8 atoms, 256 k-points, spin-polarised, light settings) on 4 vCPUs (AMD EPYC), summing to 47 s.", "r²SCAN relaxation, 2 runs (4 atoms, 4 steps): 7 s (9×9×9 k-mesh) and 15 s (15×15×15 k-mesh) on 4 vCPUs (AMD EPYC).", "r²SCAN single point with band energies (4 atoms, 9×9×9 k-mesh, bands at 132 k-points): 4 s on 4 vCPUs (AMD EPYC).", "Together these used 4.9 vCPU-minutes."]}}